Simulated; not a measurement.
{"formula": "Hg3AsSe4Br", "space_group": "P6_3mc", "property": "shifts of the vibrations at Γ with pressure", "method": {"name": "harmonic modes at Γ, from force constants by displacements in r²SCAN+rVV10, in cells with 2% less and more volume, with the shape and atoms relaxed", "program": "The DFT code, with our own scripts for the modes and their slopes", "known_error": "In our tests on 14 insulators without moments, half of 62 measured slopes, all under 10 cm⁻¹ per GPa, were met within 0.4, and nine in ten within 1.1."}, "notes": ["A Grüneisen parameter is −d ln ν/d ln V, and a slope is that times the frequency over the bulk modulus, both at zero pressure and 0 K.", "Under 50 cm⁻¹ neither a Grüneisen parameter nor a slope counts as a value, since a small error in the forces can change them much.", "In our tests, two codes' Grüneisen parameters differed by up to 0.15 for lines above 170 cm⁻¹, and mostly by up to 0.4 for those from 90 to 150, and none under 90 was compared. For a line near 90 cm⁻¹ that pressure softens fast, they were −5.9 and −4.4.", "Polar modes are taken at their transverse frequencies.", "The values leave out spin–orbit coupling.", "The remaining notes are on the crystal's structure and ground state.", "The gap in r²SCAN+rVV10 is typically 20 to 30% too narrow, by our tests."], "structure": {"cell": {"a": 7.768, "c": 9.442}, "sites": [["Hg", "6c", 0.4971, 0.5029, 0], ["As", "2a", 0, 0, 0.02], ["Se", "2b", "1/3", "2/3", 0.1422], ["Se", "6c", 0.1496, 0.8504, 0.3779], ["Br", "2b", "1/3", "2/3", 0.7182]], "relaxed_in": "r²SCAN+rVV10", "starting_structure": "a measured one from the Crystallography Open Database"}, "values": {"highest_mode_slope_cm-1_per_GPa": 1.2, "highest_mode_gruneisen_parameter": 0.12, "least_gruneisen_parameter_of_modes_from_50_cm-1": 0.04, "modes": [{"frequency_cm-1": 20, "symmetry": "E2", "allowed_in": "Raman", "gruneisen_parameter": null, "slope_cm-1_per_GPa": null, "kinetic_energy_and_motion": "Hg 94%"}, {"frequency_cm-1": 24, "symmetry": "E1", "allowed_in": "Raman and infrared", "gruneisen_parameter": null, "slope_cm-1_per_GPa": null, "kinetic_energy_and_motion": "Hg 95%"}, {"frequency_cm-1": 25, "symmetry": "B2", "allowed_in": "neither Raman nor infrared", "gruneisen_parameter": null, "slope_cm-1_per_GPa": null, "kinetic_energy_and_motion": "Hg 84%, Se 16%"}, {"frequency_cm-1": 27, "symmetry": "A2", "allowed_in": "neither Raman nor infrared", "gruneisen_parameter": null, "slope_cm-1_per_GPa": null, "kinetic_energy_and_motion": "Hg 85%, Se 15%"}, {"frequency_cm-1": 34, "symmetry": "E2", "allowed_in": "Raman", "gruneisen_parameter": null, "slope_cm-1_per_GPa": null, "kinetic_energy_and_motion": "Hg 74%, Se 23%"}, {"frequency_cm-1": 46, "symmetry": "B1", "allowed_in": "neither Raman nor infrared", "gruneisen_parameter": null, "slope_cm-1_per_GPa": null, "kinetic_energy_and_motion": "Hg 64%, Se 24%"}, {"frequency_cm-1": 48, "symmetry": "E2", "allowed_in": "Raman", "gruneisen_parameter": null, "slope_cm-1_per_GPa": null, "kinetic_energy_and_motion": "Hg 69%, Se 23%"}, {"frequency_cm-1": 49, "symmetry": "E1", "allowed_in": "Raman and infrared", "gruneisen_parameter": null, "slope_cm-1_per_GPa": null, "kinetic_energy_and_motion": "Hg 74%, Se 21%"}, {"frequency_cm-1": 57, "symmetry": "A1", "allowed_in": "Raman and infrared", "gruneisen_parameter": 0.3, "slope_cm-1_per_GPa": 0.6, "kinetic_energy_and_motion": "Hg 65%, Se 20%"}, {"frequency_cm-1": 58, "symmetry": "E2", "allowed_in": "Raman", "gruneisen_parameter": 1.8, "slope_cm-1_per_GPa": 4.0, "kinetic_energy_and_motion": "Br 62%, Se 22%"}, {"frequency_cm-1": 62, "symmetry": "E1", "allowed_in": "Raman and infrared", "gruneisen_parameter": 1.9, "slope_cm-1_per_GPa": 4.3, "kinetic_energy_and_motion": "Br 75%"}, {"frequency_cm-1": 68, "symmetry": "B1", "allowed_in": "neither Raman nor infrared", "gruneisen_parameter": 0.2, "slope_cm-1_per_GPa": 0.4, "kinetic_energy_and_motion": "Se 39%, Hg 29%, As 27%"}, {"frequency_cm-1": 78, "symmetry": "E1", "allowed_in": "Raman and infrared", "gruneisen_parameter": 1.0, "slope_cm-1_per_GPa": 3.0, "kinetic_energy_and_motion": "Se 38%, Hg 28%, As 23%"}, {"frequency_cm-1": 80, "symmetry": "E2", "allowed_in": "Raman", "gruneisen_parameter": 1.1, "slope_cm-1_per_GPa": 3.4, "kinetic_energy_and_motion": "Br 35%, Se 33%, As 19%"}, {"frequency_cm-1": 83, "symmetry": "B1", "allowed_in": "neither Raman nor infrared", "gruneisen_parameter": 1.1, "slope_cm-1_per_GPa": 3.4, "kinetic_energy_and_motion": "Hg 65%, Se 21%"}, {"frequency_cm-1": 83, "symmetry": "A1", "allowed_in": "Raman and infrared", "gruneisen_parameter": 0.9, "slope_cm-1_per_GPa": 2.7, "kinetic_energy_and_motion": "Hg 48%, Se 30%, As 22%"}, {"frequency_cm-1": 95, "symmetry": "A1", "allowed_in": "Raman and infrared", "gruneisen_parameter": 2.0, "slope_cm-1_per_GPa": 7.2, "kinetic_energy_and_motion": "Br 87%"}, {"frequency_cm-1": 108, "symmetry": "B1", "allowed_in": "neither Raman nor infrared", "gruneisen_parameter": 1.5, "slope_cm-1_per_GPa": 6.1, "kinetic_energy_and_motion": "Br 82%"}, {"frequency_cm-1": 139, "symmetry": "E2", "allowed_in": "Raman", "gruneisen_parameter": 0.7, "slope_cm-1_per_GPa": 3.8, "kinetic_energy_and_motion": "Se 79%, Hg 20%; stretches Hg–Se"}, {"frequency_cm-1": 139, "symmetry": "E1", "allowed_in": "Raman and infrared", "gruneisen_parameter": 0.8, "slope_cm-1_per_GPa": 4.3, "kinetic_energy_and_motion": "Se 80%, Hg 17%; stretches Hg–Se"}, {"frequency_cm-1": 147, "symmetry": "B2", "allowed_in": "neither Raman nor infrared", "gruneisen_parameter": 0.7, "slope_cm-1_per_GPa": 4.1, "kinetic_energy_and_motion": "Se 84%, Hg 16%; stretches Hg–Se"}, {"frequency_cm-1": 148, "symmetry": "A2", "allowed_in": "neither Raman nor infrared", "gruneisen_parameter": 0.8, "slope_cm-1_per_GPa": 4.2, "kinetic_energy_and_motion": "Se 85%, Hg 15%; stretches Hg–Se"}, {"frequency_cm-1": 163, "symmetry": "A1", "allowed_in": "Raman and infrared", "gruneisen_parameter": 0.6, "slope_cm-1_per_GPa": 3.9, "kinetic_energy_and_motion": "Se 96%; stretches Hg–Se"}, {"frequency_cm-1": 168, "symmetry": "B1", "allowed_in": "neither Raman nor infrared", "gruneisen_parameter": 0.8, "slope_cm-1_per_GPa": 5.3, "kinetic_energy_and_motion": "Se 93%; stretches Hg–Se"}, {"frequency_cm-1": 170, "symmetry": "E1", "allowed_in": "Raman and infrared", "gruneisen_parameter": 0.44, "slope_cm-1_per_GPa": 2.8, "kinetic_energy_and_motion": "Se 97%; stretches Hg–Se"}, {"frequency_cm-1": 172, "symmetry": "E2", "allowed_in": "Raman", "gruneisen_parameter": 0.56, "slope_cm-1_per_GPa": 3.6, "kinetic_energy_and_motion": "Se 94%; stretches Hg–Se"}, {"frequency_cm-1": 180, "symmetry": "E2", "allowed_in": "Raman", "gruneisen_parameter": 0.54, "slope_cm-1_per_GPa": 3.6, "kinetic_energy_and_motion": "Se 78%, Hg 22%; stretches Hg–Se"}, {"frequency_cm-1": 182, "symmetry": "E1", "allowed_in": "Raman and infrared", "gruneisen_parameter": 0.6, "slope_cm-1_per_GPa": 4.1, "kinetic_energy_and_motion": "Se 75%, Hg 24%; stretches Hg–Se"}, {"frequency_cm-1": 191, "symmetry": "B1", "allowed_in": "neither Raman nor infrared", "gruneisen_parameter": 0.42, "slope_cm-1_per_GPa": 3.0, "kinetic_energy_and_motion": "Se 71%, Hg 27%; stretches Hg–Se"}, {"frequency_cm-1": 195, "symmetry": "A1", "allowed_in": "Raman and infrared", "gruneisen_parameter": 0.68, "slope_cm-1_per_GPa": 5.0, "kinetic_energy_and_motion": "Se 72%, Hg 23%; stretches Hg–Se"}, {"frequency_cm-1": 234, "symmetry": "E2", "allowed_in": "Raman", "gruneisen_parameter": 0.2, "slope_cm-1_per_GPa": 1.7, "kinetic_energy_and_motion": "As 56%, Se 44%; stretches As–Se"}, {"frequency_cm-1": 236, "symmetry": "E1", "allowed_in": "Raman and infrared", "gruneisen_parameter": 0.23, "slope_cm-1_per_GPa": 2.0, "kinetic_energy_and_motion": "As 55%, Se 45%; stretches As–Se"}, {"frequency_cm-1": 271, "symmetry": "A1", "allowed_in": "Raman and infrared", "gruneisen_parameter": 0.04, "slope_cm-1_per_GPa": 0.4, "kinetic_energy_and_motion": "As 51%, Se 49%; stretches As–Se"}, {"frequency_cm-1": 274, "symmetry": "B1", "allowed_in": "neither Raman nor infrared", "gruneisen_parameter": 0.12, "slope_cm-1_per_GPa": 1.2, "kinetic_energy_and_motion": "As 53%, Se 47%; stretches As–Se"}], "bulk_modulus_GPa": 27, "percent_change_of_axes_for_1_percent_of_volume": {"a": 0.09, "c": 0.82}}, "ground_state": {"method": "r²SCAN+rVV10", "program": "dft", "energy_above_hull_meV_per_atom": 0, "magnetic_order": "none"}, "notes_on_the_results": {"notes": ["A separate calculation of its harmonic spectrum, by frozen waves, found no imaginary mode at its own wavevectors."]}, "run_times": {"this_property": ["r²SCAN+rVV10 relaxation in a fixed cell, 5 runs (18 atoms, 100 k-points): from 18 s (3 steps) to 39 s (5 steps) on 16 vCPUs (AMD EPYC), summing to 2.2 min.", "r²SCAN+rVV10 finite-difference Γ-point phonons with their ground state, 3 runs (18 atoms, 48 k-points): 2.5 to 3.5 min each on 16 vCPUs (Intel Xeon), summing to 9.2 min.", "Together these used 3.0 vCPU-hours."]}}